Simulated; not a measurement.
{"formula": "V2FeRh3", "space_group": "Cmmm", "property": "optical response and colour of a metal", "method": {"name": "r²SCAN", "program": "dft", "known_error": "In our tests on 21 metals, its reflectance near 633 nm missed the measured one by 4 percentage points in the median, but by 19 to 28 in copper, TiN and AuAl₂, and in an earlier test by 38 in VN."}, "notes": ["The spectrum is that of independent particles, without local fields or spin–orbit coupling. The free electrons' damping isn't calculated, but taken as 0.1 eV. The transitions between bands are smeared by 0.1 eV, and their lifetimes, which would smooth peaks and dips, are left out.", "A reflectance is a flat surface's at normal incidence, and the colour is that of its mirror reflection in daylight. They and ε are means over polarisations. The film is free-standing and has that mean ε, and the sunlight is AM1.5G. The sphere is far smaller than the wavelength, and a value for a range is a mean over photon energy.", "These are the figures of the magnetic order that is given, and can change much with that order. The plasma energy and colour can be far off if the moments are false.", "The lowest plasmon is taken as the first energy at which ε₁ rises through zero with an ε₂ under 2, or under 5 if that zero is sharp. The strongest peak of energy loss can lie far higher. Over 8 eV ε₁ often grazes zero, so the plasmon can be many eV wide, and another zero could have counted. Its energy hasn't been tested against measurement.", "The remaining notes are on the crystal's structure and ground state.", "r²SCAN can give a metal moments that are too large, or that the real one lacks, and can choose the wrong order."], "values": {"unscreened_plasma_energy_of_free_electrons_eV": 4.92, "least_unscreened_plasma_energy_over_polarisations_eV": 4.55, "polarisation_of_plasmon_and_onset": "along a", "lowest_plasmon_eV": 10.27, "interband_onset_eV": null, "reflectance_percent": {"450 nm": 64, "550 nm": 66, "633 nm": 66, "650 nm": 66}, "permittivity_at_633_nm": {"ε1": -2.8, "ε2": 44}, "interband_ε2": {"0.5 eV": 45, "0.75 eV": 40, "1 eV": 45, "1.25 eV": 51, "1.5 eV": 48, "2 eV": 42, "3 eV": 26, "5 eV": 8.2}, "plasmonic_quality_−ε1/ε2_at_633_nm": 0.06, "colour_CIELAB": {"L*": 85, "a*": 0, "b*": 1, "C*": 1}, "sunlight_absorbed_by_an_opaque_piece_percent": 34, "daylight_through_a_10_nm_film_percent": 10, "width_of_hyperbolic_range_eV": 0.0, "absorption_of_a_small_sphere_in_water_um2_per_um3": {"400 to 700 nm": 7.9, "700 to 1350 nm": 2.7}, "mean_interband_ε2_from_800_to_2500_nm": 46}, "structure": {"cell": {"a": 3.846, "b": 11.604, "c": 3.59}, "sites": [["V", "4i", 0, 0.3378, 0], ["Fe", "2a", 0, 0, 0], ["Rh", "2c", 0.5, 0, 0.5], ["Rh", "4j", 0, 0.1667, 0.5]], "relaxed_in": "r²SCAN", "starting_structure": "a calculated one from the Alexandria database"}, "ground_state": {"method": "r²SCAN", "program": "dft", "energy_above_hull_meV_per_atom": 0, "magnetic_order": "ferrimagnetic"}, "notes_on_the_results": {"notes": ["The free electrons' plasma energy is 4.92 eV (5.4 along a, 4.5 along b and 4.7 along c). The plasmon is given for light polarised along a, where the crystal conducts best. That polarisation's ε₁ first rises through zero at 0.87 eV, but with an ε₂ of 45 that is too damped to count as a plasmon. The lowest zero that is sharp, or has little loss, is the plasmon at 10.27 eV.", "Up to 8 eV, the mean ε₂ of the transitions between bands has a local peak of 51 at 1.3 eV. For light polarised along a, the ε₂ of the transitions between bands is already over 1 at 0.3 eV, the lowest energy that is looked at, so no onset is given. A clear window, in which it stays under 1 just above the plasmon, is looked for only where the plasmon lies under 5 eV.", "At 633 nm, by axis, ε is −4.8 + 43i along a, −4.2 + 46i along b and 0.71 + 42i along c. Depending on the polarisation, it reflects 67% along a, 67% along b and 65% along c, a contrast of 3 points by the unrounded values.", "The absorption of a small sphere of it in water has no strong, clear peak between 0.5 and 5 eV, but rises to 55 μm² per μm³ by 5 eV. The sphere's plasmon needs ε₁ near −3.5 and a small ε₂.", "From 1.79 eV to 1.99 eV, ε₁ is negative for one polarisation and positive for another, and that is the widest of several such stretches. But to count as hyperbolic it has to be larger in size than ε₂ in both, and no such range is 0.05 eV wide. Within that stretch it comes nearest at 1.87 eV, where ε is −3.1 + 46i along a, −2.2 + 47i along b and 3.0 + 44i along c."]}, "run_times": {"this_property": ["r²SCAN single point with independent-particle optics (6 atoms, 1,080 k-points, 540-point k-mesh for the optics, 104 bands, k·p interpolation between the k-points, spin-polarised): 2.5 min on 4 vCPUs (AMD EPYC)."]}}